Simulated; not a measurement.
{"formula": "La2Cd2SbPO2", "space_group": "P4mm", "property": "Bader charges", "method": {"name": "r²SCAN, with Bader's analysis of the density", "program": "our DFT code", "known_error": "In our tests on over 100 crystals, our DFT code's and VASP's mean charges of an element differed by 0.01 e in the median, and by about 0.3 e at most, in perchlorates, where our DFT code's match a calculation with all the electrons."}, "notes": ["A Bader charge is not an oxidation state: in a salt it's usually smaller, and in an alloy it also counts how the atoms share the space.", "Our own script averages the atoms' charges, and gives any maximum of the density on a bond between two like atoms of a non-metal or metalloid to those atoms.", "The values leave out spin–orbit coupling.", "The remaining notes are on the crystal's structure and ground state.", "The gap in r²SCAN is typically 20 to 30% too narrow, by our tests.", "With spin–orbit coupling a gap in r²SCAN is usually too narrow, so it needn't be nearer the real one than the gap without."], "values": {"mean_charges_e": {"La": 2.03, "Cd": 0.39, "Sb": -0.94, "P": -1.17, "O": -1.36}, "mean_basin_volumes_Å3": {"La": 20.6, "Cd": 19.8, "Sb": 35.7, "P": 27.9, "O": 13.9}}, "structure": {"cell": {"a": 4.263, "c": 9.474}, "sites": [["La", "1a", 0, 0, 0], ["La", "1b", 0.5, 0.5, 0.2401], ["Cd", "2c", 0.5, 0, 0.6474], ["Sb", "1a", 0, 0, 0.4409], ["P", "1b", 0.5, 0.5, 0.8227], ["O", "2c", 0.5, 0, 0.1211]], "relaxed_in": "r²SCAN", "starting_structure": "a calculated one from the Open Quantum Materials Database"}, "ground_state": {"method": "r²SCAN", "program": "our DFT code", "energy_above_hull_meV_per_atom": 14, "magnetic_order": "none"}, "run_times": {"this_property": ["Our DFT code, r²SCAN single point with Bader charges (8 atoms, 216 k-points): 22 s on 4 vCPUs (Intel Xeon)."]}}